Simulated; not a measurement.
{"formula": "BaErCuS3", "space_group": "Cmcm", "property": "vacancy", "of": {"defect": "Ba vacancy", "charge": 0}, "method": {"name": "r²SCAN supercell, relaxed in a fixed cell", "program": "our DFT code", "known_error": "In 25 pure metals the vacancy's energy was 0.3 eV from the measured one on average and up to 1.1 eV off, and five vacancies other than O's in compounds with a gap were 0.2 to 1.1 eV too low; no alloy or metallic compound was checked, and of magnetic compounds only two oxides, whose O vacancies were 0.3 and 0.9 eV too high."}, "notes": ["It is in a supercell of 60 atoms that repeats every 10.1 Å.", "The 4f electrons of Er are held in the core, so a vacancy's electrons or holes can't change their number here. If they do in the real crystal, the vacancy takes less energy.", "In the compound the chemical potential of Ba is at most its element's, and wherever it is lower, the vacancy costs less by as much.", "This functional tends to spread holes that may really be localised, with a distortion and a deep level, and no starting structure was made to localise a single one.", "Only the neutral defect was calculated, though in a crystal with a gap a charged one may cost less.", "The remaining notes are on the crystal's structure and ground state.", "Er is calculated as trivalent, with its 4f electrons held in the core, so their moment and levels are left out. Its PAW file is pslibrary's, regenerated with an added f projector that was set by agreement with VASP.", "r²SCAN puts Cu's and Ag's filled d levels too high, so such a compound's gap is typically 0.6 to 1.1 eV too narrow, and can close."], "caution": "Some of these results are doubtful; see the notes after them.", "structure": {"cell": {"a": 3.984, "b": 13.522, "c": 10.139}, "sites": [["Ba", "4c", 0, 0.256, 0.25], ["Er", "4a", 0, 0, 0], ["Cu", "4c", 0, 0.5322, 0.25], ["S", "4c", 0, 0.9351, 0.25], ["S", "8f", 0, 0.3696, 0.562]], "relaxed_in": "r²SCAN", "starting_structure": "a calculated one from the Materials Project"}, "values": {"formation_energy_with_its_atom_put_in_its_element_eV": 5.9, "the_same_with_no_atom_moved_eV": 6.4, "element_as": "bcc Ba (space group Im-3m)", "change_of_net_moment_without_4f_moments_muB": 0.0}, "ground_state": {"method": "r²SCAN", "program": "our DFT code", "energy_above_hull_meV_per_atom": 0, "magnetic_order_without_4f_moments": "none"}, "notes_on_the_results": {"notes": ["Relaxing moves the nearest atoms: 8 S by 0.06 Å outwards on average; 3 Cu by 0.01 Å outwards on average.", "The crystal's gap in r²SCAN is 1.39 eV, and the vacancy leaves 2.0 holes in the valence band or near it. Electrons or holes crowd the band of so small a cell, and an estimate of that, 0.36 eV, has been taken off the energy. Even so, the vacancy's energy can lie 0.5 eV from a lone one's.", "A learned potential (PET-OMat) gave DFT its first guess, and found no other low minimum by pushing the atoms around this vacancy. Four further starting structures for DFT had a new bond between two of the vacancy's anions. Those gave no clearly lower form.", "The remaining notes are on the crystal's structure and ground state.", "Learned potentials relaxed some other structures of this formula and put them higher, and DFT didn't calculate them, so one may still be lower."]}, "run_times": {"this_property": ["The learned potential PET-OMat, relaxations of a supercell with a vacancy (59 atoms, 1 defect position): 34 s on 16 vCPUs (AMD EPYC).", "Our DFT code, r²SCAN relaxation in a fixed cell, 6 runs (6 k-points): from 20 s (59 atoms, 4 steps) to 74 s (59 atoms, 9 steps) on 16 vCPUs (AMD EPYC), summing to 4.0 min.", "Our DFT code, r²SCAN single point, 11 runs (59 atoms): from 26 s (16 k-points) to 54 s (6 k-points, spin-polarised) on 16 vCPUs (AMD EPYC), summing to 6.5 min.", "Our DFT code, r²SCAN single point, 3 runs: from 5 s (12 atoms, 30 k-points) to 49 s (59 atoms, 6 k-points) on 4 vCPUs, summing to 67 s.", "Together these used 3.0 vCPU-hours.", "Its runs, timed or not, include those on the perfect crystal, but not any shared ones behind its element's energy."]}}